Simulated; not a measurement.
{"formula": "Rb", "space_group": "Im-3m", "property": "relaxed structure and ground state", "method": {"name": "RPBE", "program": "dft", "in_general": "The crystal is relaxed with density functional theory in a plane-wave PAW code, using RPBE, a GGA functional, with spin. DFT starts from a learned potential's guess (PET-MAD or PET-OMat) where that lies near the starting structure, and from the starting structure too where the guess goes far. A few collinear magnetic orders are tried wherever a moment survives, and the relaxation keeps the starting symmetry unless such an order lowers it. All this is at 0 K, for perfectly ordered crystals, without zero-point energy, spin–orbit coupling, a Hubbard U or long-range dispersion forces."}, "structure": {"cell": {"a": 5.859}, "sites": [["Rb", "2a", 0, 0, 0]], "relaxed_in": "RPBE", "starting_structure": "a measured one from the Crystallography Open Database", "before_relaxation": {"space_group": "Im-3m", "cell": {"a": 5.609}, "sites": [["Rb", "2a", 0, 0, 0]]}}, "values": {"volume_Å3_per_atom": 100.55, "density_g_per_cm3": 1.41, "formation_energy_eV_per_atom": 0.0, "band_gap_eV": 0.0, "magnetic_order": "none"}, "measured": ["Measured at 77 K: a = 5.609 Å (Kelly and Pearson, Canadian Journal of Physics, 1955; COD 9012877). The relaxed volume is 14.0% larger."], "notes_on_the_results": {"notes": ["Relaxed Rb: space group Im-3m, 1 atom in the primitive cell, 100.55 Å³ per atom, 1.41 g/cm³", "Neighbours: Rb has 8 Rb at 5.07 Å [cube].", "Formation energy: 0.000 eV per atom, from bcc Rb (space group Im-3m).", "Magnetism: no moments survive from a start with parallel spins. The first, coarse run had moments, which died in the relaxation.", "Band gap (RPBE): none, so it is a metal. The density of states at the Fermi level, averaged over about 0.1 eV, is 0.94 per eV per atom."]}, "run_times": {"this_calculation": ["RPBE single point (1 atom, 5×5×5 k-mesh, spin-polarised): 1 s on 4 vCPUs (AMD EPYC).", "RPBE relaxation, 3 runs (1 atom): from 6 s (13×13×13 k-mesh, 4 steps) to 9 s (10×10×10 k-mesh, spin-polarised, 6 steps) on 4 vCPUs (AMD EPYC), summing to 22 s.", "RPBE single point with band energies (1 atom, 8×8×8 k-mesh, bands at 96 k-points): 1 s on 4 vCPUs (AMD EPYC).", "Together these used 96 vCPU-seconds."]}}